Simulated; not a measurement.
{"formula": "HoPt3", "space_group": "Pm-3m", "property": "formation and cohesive energy", "units": {"formation energy": "eV per atom"}, "notes": ["The measured volume is a single paper's, mostly at room temperature, and other papers' can differ from it by 1 or 2%.", "These energies are for 0 K, without zero-point motion, and without spin–orbit coupling unless their method names it.", "The starting structure is a measured one from the Crystallography Open Database, with 4 atoms in the primitive cell.", "Our PAW files hold the 4f electrons of Ho in the core, as those of a trivalent ion, so its 4f moments and levels are left out unless a method treats that shell by name.", "A method without structure_from relaxed the crystal itself. Its time sums all of its runs on this crystal, with any search of magnetic orders. A method with structure_from starts from that ground state, whose runs its time leaves out, and so does one with relaxed_again_from, which then relaxes the crystal by its own method. Runs on elements and free atoms, which many crystals share, are mostly left out too. Machines differ, so like runs' times can differ severalfold. K-points are counted before symmetry."], "calculated": {"learned potentials": [{"method": "MACE-MPA-0 (a learned potential that was trained on PBE), at its own relaxed structure and not DFT's", "program": "UPET 0.3.1; MACE 0.3.16; ASE 3.30", "values": {"formation energy": -1.05}, "vCPU_hours": 0.13, "longest_run": "The learned potentials MACE-MPA-0, PET-MAD, PET-OMat and PET-OMATPES, relaxation in each (1 atom): 28 s on 4 vCPUs (AMD EPYC)", "time_is_shared_with": ["PET-OMat"]}, {"method": "PET-OMat (a learned potential that was trained on PBE), at its own relaxed structure and not DFT's", "program": "UPET 0.3.1; MACE 0.3.16; ASE 3.30", "values": {"formation energy": -1.045}, "vCPU_hours": 0.13, "longest_run": "The learned potentials MACE-MPA-0, PET-MAD, PET-OMat and PET-OMATPES, relaxation in each (1 atom): 28 s on 4 vCPUs (AMD EPYC)", "time_is_shared_with": ["MACE-MPA-0"]}], "the local density approximation": [{"method": "LDA", "program": "our DFT code", "notes": ["Its PAW files were made for PBE, and in tests two programs' LDA formation energies typically differed by 0.01 eV per atom, and by 0.02 in oxides."], "values": {"formation energy": -1.084}, "volume_above_measured_percent": -3.2, "vCPU_hours": 0.071, "longest_run": "Our DFT code, LDA relaxation (4 atoms, 3,456 k-points, 4 steps): 26 s on 4 vCPUs (Intel Xeon)"}], "GGAs": [{"method": "AM05", "program": "VASP 6.6.1", "values": {"formation energy": -1.03}, "volume_above_measured_percent": -1.4}, {"method": "BLYP", "program": "our DFT code", "values": {"formation energy": -1.096}, "volume_above_measured_percent": 10.3, "vCPU_hours": 0.31, "longest_run": "Our DFT code, BLYP single point (8 atoms, 216 k-points, spin-polarised, light settings): 49 s on 4 vCPUs (Intel Xeon)"}, {"method": "PBE", "program": "VASP 6.6.1", "values": {"formation energy": -1.033}, "volume_above_measured_percent": 3.8}, {"method": "PBE", "program": "our DFT code", "values": {"formation energy": -1.03}, "volume_above_measured_percent": 3.7, "vCPU_hours": 0.078, "longest_run": "Our DFT code, PBE relaxation (4 atoms, 3,456 k-points, 4 steps): 25 s on 4 vCPUs (Intel Xeon)"}, {"method": "PBEsol", "program": "our DFT code", "values": {"formation energy": -1.047}, "volume_above_measured_percent": -0.9, "vCPU_hours": 0.079, "longest_run": "Our DFT code, PBEsol relaxation (4 atoms, 3,456 k-points, 4 steps): 25 s on 4 vCPUs (Intel Xeon)"}, {"method": "PBEsol", "program": "VASP 6.6.1", "values": {"formation energy": -1.051}, "volume_above_measured_percent": -0.8}, {"method": "revPBE", "program": "our DFT code", "values": {"formation energy": -1.014}, "volume_above_measured_percent": 5.4, "vCPU_hours": 0.11, "longest_run": "Our DFT code, revPBE relaxation (4 atoms, 3,456 k-points, 4 steps): 58 s on 4 vCPUs (Intel Xeon)"}, {"method": "RPBE", "program": "our DFT code", "values": {"formation energy": -1.009}, "volume_above_measured_percent": 6.1, "vCPU_hours": 0.07, "longest_run": "Our DFT code, RPBE relaxation (4 atoms, 3,456 k-points, 4 steps): 27 s on 4 vCPUs (Intel Xeon)"}], "GGAs with dispersion forces": [{"method": "BEEF-vdW", "program": "VASP 6.6.1", "notes": ["Its formation energy is from hcp Ho (space group P6_3/mmc) and fcc Pt (space group Fm-3m, ferromagnetic in BEEF-vdW, unlike the real metal)."], "values": {"formation energy": -1.047}, "volume_above_measured_percent": 5.9}, {"method": "optB86b-vdW", "program": "VASP 6.6.1", "values": {"formation energy": -1.077}, "volume_above_measured_percent": 1.5}, {"method": "optB88-vdW", "program": "VASP 6.6.1", "values": {"formation energy": -1.102}, "volume_above_measured_percent": 3.9}, {"method": "PBE+D3", "program": "our DFT code", "values": {"formation energy": -1.047}, "volume_above_measured_percent": 0.1, "vCPU_hours": 0.074, "longest_run": "Our DFT code, PBE+D3 relaxation (4 atoms, 3,456 k-points, 4 steps): 24 s on 4 vCPUs (Intel Xeon)"}, {"method": "rev-vdW-DF2", "program": "VASP 6.6.1", "values": {"formation energy": -1.077}, "volume_above_measured_percent": 1.8}, {"method": "revPBE+D3", "program": "our DFT code", "values": {"formation energy": -1.034}, "volume_above_measured_percent": -1.4, "vCPU_hours": 0.11, "longest_run": "Our DFT code, revPBE+D3 relaxation (4 atoms, 3,456 k-points, 4 steps): 48 s on 4 vCPUs (Intel Xeon)"}, {"method": "rVV10", "program": "VASP 6.6.1", "values": {"formation energy": -1.041}, "volume_above_measured_percent": 7.3}, {"method": "vdW-DF-cx", "program": "VASP 6.6.1", "values": {"formation energy": -1.073}, "volume_above_measured_percent": -0.1}, {"method": "vdW-DF2", "program": "VASP 6.6.1", "values": {"formation energy": -1.101}, "volume_above_measured_percent": 14.8}, {"method": "vdW-DF3-opt2", "program": "VASP 6.6.1", "values": {"formation energy": -1.081}, "volume_above_measured_percent": 1.4}, {"method": "BEEF-vdW, with its ensemble's spread", "program": "VASP 6.6.1", "relaxed_again_from": "r²SCAN", "uncertainty_of_the_calculation": {"formation energy": 0.09}, "values": {"formation energy": -1.047}}], "meta-GGAs": [{"method": "LAK", "program": "VASP 6.6.1", "values": {"formation energy": -1.064}, "volume_above_measured_percent": 6.5, "notes_on_the_results": {"notes": ["Its formation energy is from hcp Ho (space group P6_3/mmc, with weak ferromagnetic 5d moments in LAK) and fcc Pt (space group Fm-3m, ferromagnetic in LAK, unlike the real metal)."]}}, {"method": "MS2", "program": "VASP 6.6.1", "values": {"formation energy": -1.025}, "volume_above_measured_percent": -1.5}, {"method": "OFR2", "program": "VASP 6.6.1", "notes": ["In our tests this functional took one or more elements, which it isn't run on, to energies that seem too low by over 0.1 eV per atom. A compound could do the same."], "values": {"formation energy": -1.09}, "volume_above_measured_percent": -0.2}, {"method": "revTPSS", "program": "VASP 6.6.1", "notes": ["In our tests this functional took one or more elements, which it isn't run on, to energies that seem too low by over 0.1 eV per atom. A compound could do the same."], "values": {"formation energy": -1.017}, "volume_above_measured_percent": -0.7}, {"method": "r²SCAN+D3", "program": "our DFT code", "values": {"formation energy": -1.142}, "volume_above_measured_percent": -0.2, "vCPU_hours": 0.11, "longest_run": "Our DFT code, r²SCAN+D3 relaxation (4 atoms, 3,456 k-points, 4 steps): 43 s on 4 vCPUs (Intel Xeon)"}, {"method": "r²SCAN+D4", "program": "our DFT code", "values": {"formation energy": -1.133}, "volume_above_measured_percent": 0.5, "vCPU_hours": 0.11, "longest_run": "Our DFT code, r²SCAN+D4 relaxation (4 atoms, 3,456 k-points, 4 steps): 45 s on 4 vCPUs (Intel Xeon)"}, {"method": "SCAN", "program": "VASP 6.6.1", "values": {"formation energy": -1.186}, "volume_above_measured_percent": -1.3, "notes_on_the_results": {"notes": ["Its formation energy is from hcp Ho (space group P6_3/mmc, with weak ferromagnetic 5d moments in SCAN) and fcc Pt (space group Fm-3m, ferromagnetic in SCAN, unlike the real metal)."]}}], "hybrid functionals": [{"method": "B3LYP", "program": "our DFT code", "values": {"formation energy": -1.228}, "volume_above_measured_percent": 6.8, "vCPU_hours": 2.0, "longest_run": "Our DFT code, B3LYP relaxation (4 atoms, 500 k-points, 6 steps): 3.5 min on 16 vCPUs (Intel Xeon)", "notes_on_the_results": {"notes": ["Its formation energy is from hcp Ho (space group P6_3/mmc, with weak antiferromagnetic 5d moments in B3LYP) and fcc Pt (space group Fm-3m, ferromagnetic in the lowest state that our search found in B3LYP, unlike the real metal)."]}}, {"method": "HSE06", "program": "our DFT code", "values": {"formation energy": -1.158}, "volume_above_measured_percent": 0.8, "vCPU_hours": 1.3, "longest_run": "Our DFT code, HSE06 single point (4 atoms, 500 k-points, spin-polarised): 77 s on 16 vCPUs (Intel Xeon)", "notes_on_the_results": {"notes": ["Its formation energy is from hcp Ho (space group P6_3/mmc, with weak ferromagnetic 5d moments in HSE06) and fcc Pt (space group Fm-3m, ferromagnetic in the lowest state that our search found in HSE06, unlike the real metal; the moments lower it by about 40 meV per atom)."]}}, {"method": "HSE06+D3", "program": "our DFT code", "values": {"formation energy": -1.217}, "volume_above_measured_percent": -3.9, "vCPU_hours": 1.4, "longest_run": "Our DFT code, HSE06+D3 single point (4 atoms, 500 k-points, spin-polarised): 1.7 min on 16 vCPUs (Intel Xeon)", "notes_on_the_results": {"notes": ["Its formation energy is from hcp Ho (space group P6_3/mmc, with weak ferromagnetic 5d moments in HSE06+D3) and fcc Pt (space group Fm-3m, ferromagnetic in the lowest state that our search found in HSE06+D3, unlike the real metal; the moments lower it by about 40 meV per atom)."]}}, {"method": "HSEsol", "program": "our DFT code", "values": {"formation energy": -1.186}, "volume_above_measured_percent": -2.0, "vCPU_hours": 1.8, "longest_run": "Our DFT code, HSEsol relaxation (4 atoms, 500 k-points, 5 steps): 2.6 min on 16 vCPUs (Intel Xeon)", "notes_on_the_results": {"notes": ["Its formation energy is from hcp Ho (space group P6_3/mmc, with weak ferromagnetic 5d moments in HSEsol) and fcc Pt (space group Fm-3m, ferromagnetic in the lowest state that our search found in HSEsol, unlike the real metal)."]}}, {"method": "PBE0", "program": "our DFT code", "values": {"formation energy": -1.173}, "volume_above_measured_percent": 0.9, "vCPU_hours": 2.4, "longest_run": "Our DFT code, PBE0 single point (4 atoms, 500 k-points, spin-polarised): 3.3 min on 16 vCPUs (Intel Xeon)", "notes_on_the_results": {"notes": ["Its formation energy is from hcp Ho (space group P6_3/mmc, with weak ferromagnetic 5d moments in PBE0) and fcc Pt (space group Fm-3m, ferromagnetic in the lowest state that our search found in PBE0, unlike the real metal)."]}}, {"method": "r²SCANh", "program": "our DFT code", "values": {"formation energy": -1.181}, "volume_above_measured_percent": 0.6, "vCPU_hours": 1.6, "longest_run": "Our DFT code, r²SCANh single point (4 atoms, 500 k-points, spin-polarised): 1.9 min on 16 vCPUs (Intel Xeon)", "notes_on_the_results": {"notes": ["Its formation energy is from hcp Ho (space group P6_3/mmc, with weak ferromagnetic 5d moments in r²SCANh) and fcc Pt (space group Fm-3m, ferromagnetic in the lowest state that our search found in r²SCANh, unlike the real metal)."]}}, {"method": "HSE06, corrected for spin–orbit coupling", "program": "our DFT code", "structure_from": "HSE06", "spin_orbit_shift_from": {"formation energy": "r²SCAN+SOC in VASP"}, "values": {"formation energy": -1.121}, "notes_on_the_results": {"notes": ["Its formation energy is from hcp Ho (space group P6_3/mmc, with weak ferromagnetic 5d moments in HSE06) and fcc Pt (space group Fm-3m, ferromagnetic in the lowest state that our search found in HSE06, unlike the real metal; the moments lower it by about 40 meV per atom)."]}}], "the RPA": [{"method": "RPA", "program": "VASP 6.6.1", "structure_from": "r²SCAN", "uncertainty_of_the_calculation": {"formation energy": 0.05}, "notes": ["The RPA's orbitals, r²SCAN's and not PBEsol's, were chosen here partly because they matched measured energies and volumes slightly better, in tests that may have included this crystal."], "values": {"formation energy": -1.09}}]}, "without_a_value": [{"methods": ["HSE06 in VASP"], "why": "Our set-up doesn't run it."}, {"methods": ["r²SCAN in ABINIT"], "why": "Our set-up doesn't run it."}, {"methods": ["r²SCAN-L in VASP"], "why": "Our set-up doesn't run it."}, {"methods": ["AFQMC on cohesion, on r²SCAN in our DFT code"], "why": "Our set-up doesn't run it: AFQMC isn't set up for Ho, for want of an atomic dataset with which its Hartree–Fock and RPA parts are known to be sound."}, {"methods": ["diffusion Monte Carlo on cohesion, on r²SCAN in our DFT code"], "why": "Our set-up doesn't run it: This tool has no energy for a free atom of Ho."}]}